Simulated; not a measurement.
{"material": "amorphous Si₉₄Al₆ oxynitride with 76% N", "family": "silicate glasses and oxynitrides", "design": {"base": "Si", "second": "Al", "second_percent": 6, "third": null, "third_percent": 0, "fourth": null, "fourth_percent": 0, "nitrogen": 76}, "nominal_atomic_percent": {"Al": 2.47, "N": 44.69, "O": 14.11, "Si": 38.72}, "method": "One cell of this glass, which learned potentials quenched from the melt and DFT then relaxed. One cell's values scatter about the glass's. Springs kept the hot anions from pairing. So fast a quench leaves more disorder than a real glass has, and the composition may really crystallise or unmix. VASP then calculated the cells in r²SCAN+rVV10 at one k-point, without spin. A cell counts as relaxed if no force is over 0.15 eV/Å. A learned potential proposes how the ions follow a strain or a field, and directions in which it slides are pinned. That can leave one cell's modulus a fifth too high. The moduli are Voigt's averages, an upper bound. Neighbours are counted within 1.32 times the cation's usual distance to its three nearest anions, and their means are over the cations. The mean bond length averages each kind of bond's median. The formation energy is from the elements' crystals and molecules, whose runs had their own cutoff and k-meshes, with no correction. The electrons' responses are plain r²SCAN's. The spectrum is of independent electrons on a finer mesh, with the empty bands raised by HSE06's shift. Tauc's line is fitted where α is 30,000 to 200,000 per cm, and no gap is given where it ends well below the cells' lowest transitions. The index is at 633 nm, from ε∞ in a finite field, with that spectrum's dispersion.", "check_against_measurements": {"summary": "Against measurements on dense films and bulk glasses of oxides and oxynitrides, this method's mean error, and its root-mean-square error in a change, were: density 1% low and 5% (45 cases); Young's modulus 18% low and 21% (29 cases); index 1% high and 3% (34 cases); dielectric constant κ 3% low and 37% (76 cases); Tauc gap 13% low and 23% (31 cases, and 1 with no value). Over amorphous materials of all sorts, they were 1% high and 2% for 50 bond lengths, and 1% high and 13% for 53 coordination numbers. No formation energy or thermal conductivity was compared.", "properties": {"density": {"bar": "met", "least_change_taken_as_resolved": "12%"}, "Young's modulus": {"bar": "missed, with an error in a change of 21% (23% among films), against a bar of 11% and 64% for predicting no change", "least_change_taken_as_resolved": "26%"}, "refractive index": {"bar": "missed, with an error in a change of 4.1% among films, against a bar of 3.5% and 19% for predicting no change", "least_change_taken_as_resolved": "7%"}, "dielectric constant κ": {"bar": "missed, with an error in a change of 37% (45% among films), against a bar of 15% and 90% for predicting no change", "least_change_taken_as_resolved": "45%"}, "Tauc gap": {"bar": "missed, with an error in a change of 23%, against a bar of 9% and 39% for predicting no change", "least_change_taken_as_resolved": "26%"}, "mean bond length": {"bar": "missed, with an error in a change of 2.7% among films, against a bar of 2% and 22% for predicting no change", "least_change_taken_as_resolved": "4%"}, "mean coordination number": {"bar": "missed, with an error in a change of 13% (15% among films), against a bar of 10% and 69% for predicting no change", "least_change_taken_as_resolved": "17%"}}}, "atoms_in_the_cell": {"Al": 3, "N": 43, "O": 14, "Si": 37}, "density_g_per_cm3": 2.834, "youngs_modulus_gpa": 196.717, "mean_coordination": 3.95, "mean_bond_length_angstrom": 1.724, "formation_energy_ev_per_atom": -1.465, "static_dielectric_constant": 6.926, "refractive_index": 1.895, "tauc_gap_ev": 4.551, "bulk_modulus_gpa": 129.636, "shear_modulus_gpa": 78.87, "electronic_dielectric_constant": 3.499, "hse06_gap_between_levels_at_gamma_ev": 3.613, "failures": [], "structure_from_the_learned_potential": {"cubic_cell_side_angstrom": 10.469, "positions_angstrom": {"Al": [[1.599, 6.252, 1.017], [1.193, 6.981, 8.528], [0.256, 3.391, 2.258]], "N": [[1.12, 4.521, 1.172], [3.05, 5.66, 4.442], [5.271, 4.111, 5.16], [0.632, 9.818, 9.407], [8.415, 5.4, 9.419], [9.484, 4.54, 7.082], [8.678, 0.018, 3.949], [2.99, 2.698, 4.296], [5.024, 7.383, 9.007], [5.768, 9.849, 10.031], [1.559, 2.059, 1.856], [3.056, 9.01, 0.229], [5.285, 0.946, 4.638], [0.834, 0.693, 4.535], [0.269, 7.208, 10.466], [9.171, 2.639, 2.856], [6.94, 8.946, 5.5], [2.92, 0.702, 8.711], [6.941, 4.228, 7.327], [2.752, 3.184, 9.793], [8.099, 4.363, 4.606], [9.32, 2.175, 5.715], [0.648, 2.474, 7.964], [1.286, 5.177, 8.587], [0.554, 3.857, 4.023], [9.62, 0.073, 7.007], [6.398, 3.314, 2.557], [5.253, 7.554, 1.259], [5.121, 9.946, 7.264], [7.917, 6.485, 1.126], [5.063, 10.345, 1.85], [4.488, 2.32, 6.868], [2.854, 0.063, 3.404], [6.031, 6.054, 3.523], [5.14, 6.81, 6.197], [7.624, 0.872, 1.399], [3.154, 5.939, 10.397], [7.536, 8.627, 2.743], [8.886, 8.598, 9.556], [4.136, 4.933, 7.939], [5.753, 4.948, 0.282], [0.027, 7.866, 7.382], [1.698, 8.401, 5.004]], "O": [[7.032, 8.223, 7.873], [8.597, 2.445, 8.509], [5.567, 2.154, 0.308], [2.727, 7.365, 7.714], [9.851, 9.642, 1.522], [9.423, 8.2, 4.89], [2.877, 0.187, 6.152], [0.605, 6.283, 5.05], [1.715, 7.089, 2.542], [1.809, 4.085, 6.298], [4.682, 9.064, 4.394], [7.882, 6.524, 6.118], [3.807, 3.65, 1.71], [8.048, 3.524, 0.612]], "Si": [[1.996, 2.097, 8.816], [8.965, 6.902, 10.142], [2.073, 4.129, 4.71], [6.578, 4.416, 3.851], [0.652, 4.205, 7.403], [4.724, 5.871, 4.745], [7.466, 5.034, 0.332], [3.916, 0.702, 7.285], [8.454, 10.098, 2.275], [7.836, 2.518, 1.907], [1.962, 1.519, 3.407], [8.114, 8.931, 4.335], [8.354, 4.072, 8.344], [2.085, 10.023, 4.847], [1.868, 6.908, 4.11], [9.74, 0.616, 5.148], [6.717, 7.556, 6.432], [5.307, 3.529, 1.184], [4.497, 10.391, 3.411], [6.694, 7.215, 2.195], [2.335, 3.357, 1.048], [5.259, 3.912, 7.071], [9.856, 9.232, 8.145], [4.65, 9.089, 0.75], [10.241, 8.912, 0.136], [2.848, 4.806, 9.159], [0.253, 7.73, 5.717], [4.188, 6.67, 7.671], [8.093, 4.945, 6.178], [2.29, 9.886, 9.617], [9.454, 3.294, 4.404], [4.783, 6.436, 0.01], [5.771, 8.934, 8.616], [5.548, 9.897, 5.555], [4.475, 2.423, 5.089], [6.074, 0.64, 0.695], [9.602, 1.775, 7.368]]}}, "structure_relaxed_by_dft": {"cubic_cell_side_angstrom": 10.448, "positions_angstrom": {"Al": [[1.601, 6.237, 1.022], [1.179, 6.963, 8.521], [0.259, 3.378, 2.249]], "N": [[1.119, 4.513, 1.176], [3.043, 5.641, 4.441], [5.262, 4.104, 5.148], [0.616, 9.835, 9.401], [8.417, 5.4, 9.406], [9.461, 4.535, 7.054], [8.634, 0.038, 3.936], [2.983, 2.684, 4.285], [5.01, 7.373, 8.989], [5.747, 9.823, 10.004], [1.548, 2.041, 1.846], [3.022, 8.985, 0.257], [5.292, 0.95, 4.624], [0.828, 0.659, 4.529], [0.282, 7.195, 10.444], [9.154, 2.627, 2.838], [6.945, 8.941, 5.501], [2.916, 0.688, 8.69], [6.928, 4.242, 7.306], [2.738, 3.164, 9.767], [8.073, 4.342, 4.583], [9.291, 2.164, 5.696], [0.631, 2.463, 7.933], [1.27, 5.163, 8.575], [0.553, 3.834, 4.019], [9.564, 0.074, 7.003], [6.378, 3.297, 2.537], [5.238, 7.541, 1.257], [5.131, 9.93, 7.25], [7.893, 6.47, 1.133], [5.065, 10.338, 1.841], [4.489, 2.315, 6.855], [2.859, 0.059, 3.402], [6.016, 6.036, 3.508], [5.133, 6.801, 6.186], [7.62, 0.866, 1.363], [3.145, 5.92, 10.382], [7.526, 8.608, 2.739], [8.873, 8.586, 9.562], [4.124, 4.927, 7.919], [5.742, 4.938, 0.268], [0.017, 7.857, 7.388], [1.725, 8.368, 5.023]], "O": [[7.041, 8.19, 7.871], [8.562, 2.448, 8.496], [5.555, 2.149, 0.276], [2.709, 7.351, 7.71], [9.847, 9.624, 1.541], [9.44, 8.25, 4.896], [2.882, 0.185, 6.146], [0.583, 6.272, 5.038], [1.721, 7.08, 2.544], [1.816, 4.065, 6.293], [4.691, 9.04, 4.374], [7.873, 6.525, 6.047], [3.798, 3.632, 1.7], [8.026, 3.513, 0.593]], "Si": [[1.964, 2.073, 8.806], [8.945, 6.894, 10.144], [2.071, 4.112, 4.701], [6.559, 4.399, 3.83], [0.65, 4.191, 7.388], [4.715, 5.86, 4.737], [7.453, 5.028, 0.326], [3.919, 0.703, 7.283], [8.435, 10.082, 2.269], [7.823, 2.508, 1.888], [1.948, 1.5, 3.397], [8.105, 8.923, 4.326], [8.338, 4.081, 8.318], [2.096, 9.99, 4.844], [1.866, 6.889, 4.113], [9.709, 0.607, 5.139], [6.711, 7.545, 6.419], [5.295, 3.519, 1.163], [4.501, 10.376, 3.401], [6.67, 7.204, 2.195], [2.323, 3.338, 1.034], [5.248, 3.907, 7.059], [9.816, 9.225, 8.147], [4.625, 9.075, 0.753], [10.239, 8.903, 0.153], [2.835, 4.788, 9.139], [0.263, 7.723, 5.726], [4.175, 6.663, 7.654], [8.08, 4.946, 6.146], [2.282, 9.868, 9.607], [9.429, 3.281, 4.388], [4.767, 6.425, 0.01], [5.765, 8.91, 8.591], [5.553, 9.883, 5.54], [4.463, 2.412, 5.08], [6.066, 0.637, 0.67], [9.567, 1.778, 7.35]]}}, "run_times": ["melt and quench on the learned potential PET-MAD-S 1.6 (with VASP's single points, to correct its pressure), 6 runs (97 to 102 atoms): 5,215 to 6,561 s each on 4 vCPUs (AMD EPYC).", "r²SCAN+rVV10 relaxation in VASP, 6 runs (97 to 102 atoms): 167 to 459 s each on 16 vCPUs (AMD EPYC, Intel Xeon).", "r²SCAN response to a field in VASP, 4 runs (97 to 102 atoms): 626 to 934 s each on 16 vCPUs (AMD EPYC).", "r²SCAN+rVV10 force constants in VASP, 4 runs (97 to 102 atoms): 325 to 618 s each on 16 vCPUs (AMD EPYC, Intel Xeon).", "r²SCAN+rVV10 elastic constants in VASP, 6 runs (97 to 102 atoms): 709 to 820 s each on 16 vCPUs (AMD EPYC, Intel Xeon).", "HSE06 levels in VASP, 4 runs (97 to 102 atoms): 79 to 113 s each on 16 vCPUs (AMD EPYC).", "r²SCAN optical spectrum in VASP, 4 runs (97 to 102 atoms): 304 to 622 s each on 16 vCPUs (AMD EPYC, Intel Xeon)."]}